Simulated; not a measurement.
{"material": "amorphous Si₆₂Zr₂₃B₁₅ oxide", "family": "silicate glasses and oxynitrides", "design": {"base": "Si", "second": "Zr", "second_percent": 23, "third": "B", "third_percent": 15, "fourth": null, "fourth_percent": 0, "nitrogen": 0}, "nominal_atomic_percent": {"B": 5.13, "O": 65.81, "Si": 21.2, "Zr": 7.86}, "method": "One cell of this glass, which learned potentials quenched from the melt and DFT then relaxed. One cell's values scatter about the glass's. Springs kept the hot anions from pairing. So fast a quench leaves more disorder than a real glass has, and the composition may really crystallise or unmix. VASP then calculated the cells in r²SCAN+rVV10 at one k-point, without spin. A cell counts as relaxed if no force is over 0.15 eV/Å. A learned potential proposes how the ions follow a strain or a field, and directions in which it slides are pinned. That can leave one cell's modulus a fifth too high. The moduli are Voigt's averages, an upper bound. Neighbours are counted within 1.32 times the cation's usual distance to its three nearest anions, and their means are over the cations. The mean bond length averages each kind of bond's median. The formation energy is from the elements' crystals and molecules, whose runs had their own cutoff and k-meshes, with no correction. The electrons' responses are plain r²SCAN's. The spectrum is of independent electrons on a finer mesh, with the empty bands raised by HSE06's shift. Tauc's line is fitted where α is 30,000 to 200,000 per cm, and no gap is given where it ends well below the cells' lowest transitions. The index is at 633 nm, from ε∞ in a finite field, with that spectrum's dispersion.", "check_against_measurements": {"summary": "Against measurements on dense films and bulk glasses of oxides and oxynitrides, this method's mean error, and its root-mean-square error in a change, were: density 1% low and 5% (45 cases); Young's modulus 18% low and 21% (29 cases); index 1% high and 3% (34 cases); dielectric constant κ 3% low and 37% (76 cases); Tauc gap 13% low and 23% (31 cases, and 1 with no value). Over amorphous materials of all sorts, they were 1% high and 2% for 50 bond lengths, and 1% high and 13% for 53 coordination numbers. No formation energy or thermal conductivity was compared.", "properties": {"density": {"bar": "met", "least_change_taken_as_resolved": "12%"}, "Young's modulus": {"bar": "missed, with an error in a change of 21% (23% among films), against a bar of 11% and 64% for predicting no change", "least_change_taken_as_resolved": "26%"}, "refractive index": {"bar": "missed, with an error in a change of 4.1% among films, against a bar of 3.5% and 19% for predicting no change", "least_change_taken_as_resolved": "7%"}, "dielectric constant κ": {"bar": "missed, with an error in a change of 37% (45% among films), against a bar of 15% and 90% for predicting no change", "least_change_taken_as_resolved": "57%"}, "Tauc gap": {"bar": "missed, with an error in a change of 23%, against a bar of 9% and 39% for predicting no change", "least_change_taken_as_resolved": "26%"}, "mean bond length": {"bar": "missed, with an error in a change of 2.7% among films, against a bar of 2% and 22% for predicting no change", "least_change_taken_as_resolved": "4%"}, "mean coordination number": {"bar": "missed, with an error in a change of 13% (15% among films), against a bar of 10% and 69% for predicting no change", "least_change_taken_as_resolved": "17%"}}}, "atoms_in_the_cell": {"B": 6, "O": 67, "Si": 21, "Zr": 8}, "density_g_per_cm3": 3.0, "youngs_modulus_gpa": 79.574, "mean_coordination": 4.286, "mean_bond_length_angstrom": 1.721, "formation_energy_ev_per_atom": -3.02, "static_dielectric_constant": 6.405, "refractive_index": 1.652, "tauc_gap_ev": 5.902, "bulk_modulus_gpa": 63.235, "shear_modulus_gpa": 30.836, "electronic_dielectric_constant": 2.68, "hse06_gap_between_levels_at_gamma_ev": 5.612, "failures": [], "structure_from_the_learned_potential": {"cubic_cell_side_angstrom": 11.076, "positions_angstrom": {"B": [[1.324, 6.103, 0.395], [5.308, 2.967, 6.481], [7.486, 3.765, 5.878], [8.937, 8.136, 3.796], [11.056, 0.484, 7.765], [4.328, 4.005, 0.166]], "O": [[4.376, 7.216, 10.492], [5.862, 3.054, 3.301], [7.938, 4.303, 2.355], [9.343, 8.523, 5.115], [5.926, 7.351, 8.599], [1.91, 8.07, 3.651], [8.768, 9.492, 7.575], [6.195, 3.975, 6.234], [7.267, 8.551, 10.289], [5.544, 11.054, 7.571], [2.225, 5.576, 1.271], [10.75, 6.262, 7.186], [5.97, 7.672, 1.018], [6.909, 2.305, 0.998], [4.921, 8.05, 4.159], [5.062, 4.709, 1.047], [7.899, 2.446, 5.778], [6.002, 10.007, 2.713], [10.993, 3.064, 10.084], [5.819, 5.695, 3.706], [3.169, 3.356, 3.426], [6.799, 5.851, 10.407], [0.029, 4.254, 2.65], [6.887, 8.862, 5.78], [10.948, 3.882, 5.77], [3.169, 10.999, 6.415], [0.062, 6.395, 0.7], [3.856, 4.584, 10.065], [3.395, 6.557, 8.22], [1.825, 6.328, 10.129], [10.184, 1.572, 4.75], [10.852, 0.121, 9.073], [5.13, 6.435, 6.245], [8.507, 4.102, 8.884], [0.156, 8.496, 8.952], [8.887, 1.864, 10.494], [9.502, 6.766, 3.617], [5.221, 10.378, 4.999], [10.649, 1.741, 7.365], [8.075, 1.673, 3.27], [10.414, 0.338, 1.262], [0.898, 5.936, 4.53], [5.167, 2.563, 7.772], [1.907, 7.716, 6.296], [4.267, 1.029, 3.233], [8.3, 4.814, 5.634], [6.528, 1.278, 9.657], [2.041, 0.998, 0.119], [4.011, 2.711, 0.412], [9.022, 6.726, 9.237], [8.276, 6.85, 1.343], [9.404, 9.192, 2.692], [7.603, 10.862, 0.571], [7.472, 8.27, 3.473], [9.094, 4.635, 11.052], [1.519, 1.78, 5.6], [4.594, 0.205, 0.779], [3.292, 6.075, 4.469], [9.68, 9.15, 0.244], [4.548, 2.429, 5.485], [3.357, 9.823, 2.479], [3.945, 0.972, 9.446], [0.866, 9.486, 1.871], [8.295, 10.962, 5.317], [4.303, 8.811, 7.09], [1.53, 10.55, 4.313], [0.629, 10.743, 6.866]], "Si": [[3.628, 1.216, 11.01], [8.588, 1.373, 4.782], [3.458, 6.115, 9.824], [8.264, 5.469, 9.821], [6.048, 7.401, 10.294], [9.42, 3.339, 10.031], [4.459, 2.488, 3.858], [0.006, 2.313, 5.872], [6.132, 9.143, 4.28], [2.012, 7.065, 4.862], [7.419, 1.213, 10.997], [1.917, 9.562, 3.094], [10.404, 9.821, 1.556], [4.603, 10.817, 2.339], [1.741, 0.173, 5.76], [4.88, 6.534, 4.66], [5.307, 1.19, 8.602], [4.616, 10.287, 6.484], [7.231, 2.818, 2.496], [8.356, 9.482, 6.021], [4.764, 7.341, 7.514]], "Zr": [[7.592, 8.956, 1.317], [9.258, 8.687, 9.332], [6.455, 5.858, 1.851], [1.862, 4.749, 3.063], [9.712, 5.567, 1.894], [1.121, 7.156, 8.065], [0.143, 1.146, 10.728], [10.069, 5.637, 5.463]]}}, "structure_relaxed_by_dft": {"cubic_cell_side_angstrom": 11.078, "positions_angstrom": {"B": [[1.331, 6.115, 0.41], [5.306, 2.962, 6.481], [7.484, 3.771, 5.866], [8.945, 8.132, 3.789], [11.037, 0.478, 7.761], [4.334, 4.01, 0.176]], "O": [[4.381, 7.235, 10.495], [5.864, 3.044, 3.308], [7.936, 4.305, 2.349], [9.355, 8.523, 5.112], [5.939, 7.347, 8.603], [1.92, 8.064, 3.652], [8.791, 9.514, 7.562], [6.191, 3.975, 6.22], [7.271, 8.564, 10.297], [5.543, 11.049, 7.575], [2.228, 5.583, 1.296], [10.747, 6.271, 7.206], [5.969, 7.677, 1.025], [6.9, 2.314, 0.989], [4.925, 8.036, 4.159], [5.07, 4.718, 1.059], [7.897, 2.448, 5.762], [6.003, 10.004, 2.714], [11.003, 3.067, 10.067], [5.824, 5.675, 3.722], [3.175, 3.35, 3.421], [6.8, 5.854, 10.42], [0.011, 4.257, 2.653], [6.905, 8.847, 5.776], [10.953, 3.897, 5.774], [3.162, 10.987, 6.414], [0.062, 6.404, 0.699], [3.865, 4.594, 10.074], [3.406, 6.561, 8.226], [1.839, 6.341, 10.146], [10.189, 1.585, 4.742], [10.836, 0.117, 9.078], [5.136, 6.43, 6.252], [8.503, 4.11, 8.875], [0.156, 8.497, 8.971], [8.891, 1.876, 10.5], [9.51, 6.765, 3.612], [5.233, 10.366, 5.006], [10.633, 1.738, 7.359], [8.082, 1.679, 3.252], [10.407, 0.348, 1.275], [0.889, 5.943, 4.533], [5.183, 2.559, 7.776], [1.91, 7.718, 6.304], [4.268, 1.015, 3.241], [8.302, 4.823, 5.628], [6.541, 1.269, 9.653], [2.039, 0.999, 0.131], [4.011, 2.715, 0.42], [9.019, 6.745, 9.247], [8.282, 6.862, 1.336], [9.401, 9.192, 2.693], [7.613, 10.87, 0.573], [7.469, 8.258, 3.467], [9.101, 4.637, 11.045], [1.516, 1.778, 5.613], [4.596, 0.207, 0.78], [3.289, 6.066, 4.484], [9.686, 9.16, 0.244], [4.544, 2.415, 5.49], [3.36, 9.815, 2.475], [3.951, 0.979, 9.451], [0.861, 9.482, 1.876], [8.296, 10.962, 5.29], [4.311, 8.806, 7.091], [1.531, 10.55, 4.309], [0.615, 10.738, 6.862]], "Si": [[3.627, 1.221, 11.016], [8.593, 1.378, 4.766], [3.466, 6.125, 9.831], [8.262, 5.479, 9.818], [6.055, 7.407, 10.3], [9.425, 3.346, 10.015], [4.458, 2.479, 3.864], [0.003, 2.325, 5.873], [6.139, 9.131, 4.281], [2.009, 7.064, 4.869], [7.424, 1.219, 10.998], [1.919, 9.555, 3.093], [10.404, 9.829, 1.56], [4.603, 10.813, 2.338], [1.734, 0.167, 5.76], [4.88, 6.519, 4.667], [5.314, 1.187, 8.605], [4.612, 10.285, 6.488], [7.225, 2.822, 2.489], [8.369, 9.491, 6.012], [4.773, 7.338, 7.52]], "Zr": [[7.591, 8.965, 1.322], [9.264, 8.712, 9.336], [6.452, 5.866, 1.863], [1.848, 4.733, 3.078], [9.709, 5.572, 1.88], [1.124, 7.159, 8.079], [0.137, 1.149, 10.733], [10.064, 5.661, 5.472]]}}, "run_times": ["melt and quench on the learned potential PET-MAD-S 1.6 (with VASP's single points, to correct its pressure), 6 runs (97 to 102 atoms): 5,915 to 14,819 s each on 4 vCPUs (AMD EPYC).", "r²SCAN+rVV10 relaxation in VASP, 6 runs (97 to 102 atoms): 257 to 699 s each on 16 vCPUs (AMD EPYC, Intel Xeon).", "r²SCAN response to a field in VASP, 4 runs (97 to 102 atoms): 1,469 to 2,194 s each on 16 vCPUs (AMD EPYC, Intel Xeon).", "r²SCAN response to a field in VASP (again, by damped steps, as the Born charges had missed their sum rule) (102 atoms): 3,092 s on 16 vCPUs (AMD EPYC).", "r²SCAN+rVV10 force constants in VASP, 4 runs (97 to 102 atoms): 528 to 937 s each on 16 vCPUs (AMD EPYC).", "r²SCAN+rVV10 elastic constants in VASP, 6 runs (97 to 102 atoms): 743 to 1,724 s each on 16 vCPUs (AMD EPYC, Intel Xeon).", "HSE06 levels in VASP, 4 runs (97 to 102 atoms): 158 to 218 s each on 16 vCPUs (AMD EPYC, Intel Xeon).", "r²SCAN optical spectrum in VASP, 4 runs (97 to 102 atoms): 356 to 875 s each on 16 vCPUs (AMD EPYC, Intel Xeon)."]}